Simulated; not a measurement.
{"formula": "AuInSn2", "space_group": "Cmcm", "property": "electric field gradients and quadrupole couplings", "method": {"name": "r²SCAN", "program": "dft", "known_error": "These runs use's own PAW data, which differ from the ground state's."}, "notes": ["The gradients are for atoms at rest. Vzz is the tensor's principal value of largest size. A coupling is the size of eQVzz/h, for the isotope's tabulated quadrupole moment Q (Stone, IAEA, INDC(NDS)-0833, 2021).", "Spin–orbit coupling is left out, which can move the gradients at and beside Au, In and Sn. In our tests it moved some heavy elements' by next to nothing, and Bi's in Bi₂Se₃ by over half.", "The remaining notes are on the crystal's structure and ground state.", "r²SCAN puts grey tin, the reference for Sn, about 0.1 eV per atom too far below white tin, the metal (against the real difference in Mehl et al., arXiv:2010.07168). So a metal's formation energy can be about 0.1 eV too high for each Sn atom, as our fit to measured intermetallics also finds, with a wide scatter. That changes its energy above the hull only where elemental Sn is a competing phase."], "caution": "Some of these results are doubtful; see the notes after them.", "values": {"sites": {"Au": {"Vzz_1e21_V_per_m2": 3.22, "asymmetry": 0.02, "Vzz_axis": "along b (towards a neighbouring In)", "isotope": "197Au", "quadrupole_coupling_size_MHz": 42.6, "highest_NQR_line_MHz": 21.3}, "In": {"Vzz_1e21_V_per_m2": -7.24, "asymmetry": 0.79, "isotope": "115In", "quadrupole_coupling_size_MHz": 135, "highest_NQR_line_MHz": 21.3}, "Sn": {"Vzz_1e21_V_per_m2": 4.58, "asymmetry": 0.35}}}, "structure": {"cell": {"a": 4.226, "b": 13.094, "c": 7.319}, "sites": [["Au", "4c", 0, 0.1824, 0.25], ["In", "4c", 0, 0.9681, 0.25], ["Sn", "8f", 0, 0.3525, 0.4989]], "relaxed_in": "r²SCAN", "starting_structure": "a calculated one from the Alexandria database"}, "ground_state": {"method": "r²SCAN", "program": "dft", "energy_above_hull_meV_per_atom": 108, "magnetic_order": "none"}, "notes_on_the_results": {"notes": ["By Löwdin's projections in the DFT code, Au's d orbitals hold 9.59 electrons, and dxy + dx²−y² − (dxz + dyz)/2 − dz² is 0.00, with z along the axis of Vzz. These counts move charge from anions to cations, so they compare only between sites with like neighbours, and to about 0.03 electron. A positive imbalance makes Vzz more positive, but uneven p orbitals, which aren't counted, often outweigh it.", "The gradient at Au is less sure than the known error says. Those of linear gold(I) were 11 to 38% too small, and those of square-planar gold(III) up to 1.9 mm/s off, most of all where the measured one is near zero.", "At In and Sn, a coarser mesh of k-points may change the gradient by up to a quarter, or by 0.04 × 10²¹ V/m² where it is small."]}, "run_times": {"this_property": ["r²SCAN single point with electric field gradients (8 atoms, 1,920 k-points): 1.9 min on 4 vCPUs (Intel Xeon).", "r²SCAN single point with electric field gradients on a coarser k-mesh as a check (8 atoms, 900 k-points): 28 s on 4 vCPUs (Intel Xeon).", "r²SCAN single point (8 atoms, 480 k-points): 35 s on 4 vCPUs (AMD EPYC).", "Together these used 12 vCPU-minutes."]}}